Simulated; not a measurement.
{"formula": "LaCr2Al20", "space_group": "Fd-3m", "property": "vacancy", "of": {"defect": "La vacancy", "charge": 0}, "method": {"name": "r²SCAN supercell, relaxed in a fixed cell", "program": "dft", "known_error": "In 25 pure metals the vacancy's energy was 0.3 eV from the measured one on average and up to 1.1 eV off; no alloy or metallic compound was checked, and of magnetic compounds only two oxides, whose O vacancies were 0.3 and 0.9 eV too high."}, "notes": ["It is in a ferromagnetic supercell of 92 atoms that repeats every 10.2 Å.", "In the compound the chemical potential of La is at most its element's, and wherever it is lower, the vacancy costs less by as much.", "The remaining notes are on the crystal's structure and ground state.", "r²SCAN puts the magnetic metals Cr, Fe and Co too low in energy beside many of their compounds, so one that has been made can seem unstable, most of all where that element is among its competing phases.", "r²SCAN can give a metal moments that are too large, or that the real one lacks, and can choose the wrong order."], "structure": {"origin_choice": 2, "cell": {"a": 14.443}, "sites": [["La", "8a", 0.125, 0.125, 0.125], ["Cr", "16d", 0.5, 0.5, 0.5], ["Al", "16c", 0, 0, 0], ["Al", "48f", 0.4894, 0.125, 0.125], ["Al", "96g", 0.0579, 0.0579, 0.3277]], "relaxed_in": "r²SCAN", "starting_structure": "a measured one from the Crystallography Open Database"}, "values": {"formation_energy_with_its_atom_put_in_its_element_eV": 2.79, "the_same_with_no_atom_moved_eV": 3.2, "element_as": "double hcp La (space group P6_3/mmc)", "change_of_net_moment_muB": -0.5}, "ground_state": {"method": "r²SCAN", "program": "dft", "energy_above_hull_meV_per_atom": 4, "magnetic_order": "ferromagnetic"}, "notes_on_the_results": {"notes": ["Relaxing moves the nearest atoms: 16 Al by 0.06 to 0.20 Å inwards.", "A learned potential (PET-OMat) gave DFT its first guess, and found no other low minimum by pushing the atoms around this vacancy."]}, "run_times": {"this_property": ["The learned potential PET-OMat, relaxations of a supercell with a vacancy (91 atoms, 1 defect position): 36 s on 16 vCPUs (AMD EPYC).", "r²SCAN relaxation in a fixed cell, 2 runs (18 k-points, spin-polarised, 4 steps): 55 s (92 atoms) and 94 s (91 atoms) on 16 vCPUs (Intel Xeon).", "r²SCAN single point, 4 runs (spin-polarised): from 28 s (46 atoms, 36 k-points) to 3.2 min (91 atoms, 96 k-points) on 16 vCPUs (Intel Xeon), summing to 5.8 min.", "Together these used 2.4 vCPU-hours.", "Its runs, timed or not, include those on the perfect crystal, but not any shared ones behind its element's energy."]}}